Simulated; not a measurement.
{"formula": "CaSc2S4", "space_group": "Pnma", "property": "point defect", "of": {"defect": "Ca vacancy"}, "method": {"name": "r²SCAN supercell at one k-point, searched from several starting structures in PBEsol, corrected for its size, and set against HSE06's band edges", "program": "VASP 6.6.1, with our DFT code for the band edges and the permittivity, and pydefect 0.10.1 for the correction"}, "notes": ["Charges from +2 to −2 were calculated, in a supercell of 84 atoms whose images lie 11.2 Å apart. There, at one mean-value k-point, away from Γ, VASP relaxed 38 defect structures with PBEsol, and then, with r²SCAN, the best at each charge that the defect held. A relaxation stops, often at its first step in the second functional, once it is predicted to gain under 4 meV more in the first or 8 meV in the second, and that gain is counted. One that runs out of steps may have up to 50 meV left. The size correction (after Kumagai and Oba) uses a static permittivity of 17.9 to 20.0 by axis.", "At a charge of 0 or above, the vacancy's holes can bond the anions around it in many ways. So further starting structures brought those anions together, or moved one towards the empty site. The most promising new structures, if any, were also relaxed in r²SCAN, and count where it finds them clearly lower. A still lower one isn't ruled out.", "The remaining notes are on the crystal's structure and ground state.", "The gap in r²SCAN is typically 20 to 30% too narrow, by our tests."], "caution": "Some of these results are doubtful; see the notes after them.", "structure": {"cell": {"a": 11.541, "b": 3.735, "c": 13.491}, "sites": [["Ca", "4c", 0.2399, 0.25, 0.1668], ["Sc", "4c", 0.0574, 0.25, 0.3879], ["Sc", "4c", 0.0857, 0.25, 0.9033], ["S", "4c", 0.0916, 0.25, 0.5748], ["S", "4c", 0.298, 0.25, 0.831], ["S", "4c", 0.3747, 0.25, 0.533], ["S", "4c", 0.4668, 0.25, 0.285]], "relaxed_in": "r²SCAN", "starting_structure": "a measured one from the Crystallography Open Database"}, "values": {"host_band_gap_eV": 2.27, "stable_charges": [2, 0, -2], "further_charges_may_be_stable": true, "transition_levels": [{"charges": "+2/0", "above_valence_band_eV": 0.06, "below_conduction_band_eV": 2.21}, {"charges": "0/-2", "above_valence_band_eV": 0.43, "below_conduction_band_eV": 1.84}], "formation_energy_with_fermi_level_at_valence_band_top_eV": {"+2": 1.69, "0": 1.81, "-2": 2.67}, "formation_energy_with_fermi_level_in_mid_gap_eV": 0.4, "growth_for_these_energies": {"favours_the_defect": "most", "chemical_potentials_from_elements_at_0_K_eV": {"Ca": -4.95}, "in_equilibrium_with": ["elemental S", "solid Sc₂S₃ from the Materials Project"]}, "opposite_growth": {"chemical_potentials_from_elements_at_0_K_eV": {"Ca": -2.91}, "in_equilibrium_with": ["solid CaS from the Materials Project", "solid Sc₃S₄ (structure by analogy)"], "adds_to_formation_energy_eV": 2.04}}, "ground_state": {"method": "r²SCAN", "program": "our DFT code", "energy_above_hull_meV_per_atom": 0, "magnetic_order": "none"}, "notes_on_the_results": {"notes": ["Aligned by the mean electrostatic potential, HSE06's valence-band top lies 0.33 eV below r²SCAN's, and its conduction-band bottom 0.28 eV above r²SCAN's, whose gap is 1.66 eV with the supercell's settings. Unless it is said below, a deep level stays put while those edges move, so its depth changes by that edge's shift.", "The level (+2/0) is where those two charges cross, but the charge +1 may be stable between them, since its electron might trap itself in so polar a crystal, and no distortion that would trap it was calculated. The charge of 0 may not be stable at all, since the state at a charge of +1 may lie lower. The level (0/−2) takes more than one electron at once (negative U), and there the charge −1 lies 0.23 eV higher with its hole self-trapped (and its self-interaction taken out).", "At a charge of −2, its 8 nearest S (at first 2.91 to 3.22 Å away) move about 0.1 Å outwards. At a charge of 0, one S atom nearby moves 1.0 Å towards the site, and then has 1 S at 2.09 Å, while one other S atom moves 0.6 Å towards the site. At a charge of +2, one S atom nearby moves 1.9 Å towards the site, and then has 2 S at 2.10 Å.", "The following capture's numbers are only for information, and aren't settled, since one of its two states is never stable. At a charge of −1 the defect can capture an electron from the conduction-band bottom, which frees 2.07 eV. The atoms then move, by 2.3 amu^½ Å in mass-weighted distance, and give 0.56 eV to phonons, so the emission peaks at 1.51 eV. Of that relaxation, 0.17 eV is the correction for the cell's size, mostly for the ions' polarisation beyond it. The motion and its forces are only those within the cell. By the forces that set off that motion, the phonons' mean energy is 33 meV, and so the Huang–Rhys factor is 17. That makes the band 0.32 eV wide at half its height in the cold, and 0.43 eV at 300 K. The two states' parabolas cross 1.0 eV up, which is the classical barrier to capture without light. Any error in HSE06's gap passes into these energies. This capture is at the level (−1/−2), 0.20 eV above the valence-band top and 2.07 eV below the conduction-band bottom. That isn't among the levels above, since the state at a charge of −1 misses being stable by 0.23 eV where it comes nearest. In that state the hole traps itself. 45% of its orbital is on one S, with 8% on another S nearby. The first S's 3 bonds to Sc, of 2.51 Å, lengthen by between 0.07 and 0.13 Å, and its bond to Ca, of 3.03 Å, lengthens by 0.27 Å.", "These further numbers aren't settled. A state at a charge of +1 isn't counted, since this method can't put a further, loosely held hole on the same footing as the trapped first one. If it is counted, then by r²SCAN's own states, at +2, +1, 0 and −2, without the trapped one, the metastable (+2/+1) lies 0.62 eV above the valence-band top.", "With the Fermi level at the valence-band top, the formation energy is 2.47 eV at a charge of −1. By these runs that charge is never stable.", "With the Fermi level less than 0.93 eV below the conduction-band bottom its energy is below zero, so it would form until it had pushed the Fermi level back.", "The level (+2/0) lies inside r²SCAN's own valence band, and would leave the gap if it moved with that edge to HSE06's. The level (+2/0) lies so near the valence-band top that the charge +2 may not be stable. Only the nearest neighbours are listed, so longer bonds may be left out."], "on_the_method": {"known_error": "This sort of defect wasn't checked systematically, but donors' levels deeper than 0.1 eV were 0.4 eV from measured ones on average, and anion vacancies' 0.6 eV; formation energies were 0.5 eV off for Schottky and Frenkel pairs, nearly all in halides, and a like calculation of neutral oxygen vacancies was 0.8 eV off."}}, "run_times": {"this_property": ["Our DFT code, r²SCAN single point (28 atoms, 20 k-points): 19 s on 4 vCPUs (Intel Xeon 6975P-C).", "Our DFT code, HSE06 single point with band energies (28 atoms, 24 k-points, bands at 2 k-points): 3.5 min on 32 vCPUs (AMD EPYC).", "Our DFT code, r²SCAN single point with band energies (28 atoms, 48 k-points, bands at 4 k-points): 11 s on 16 vCPUs (AMD EPYC).", "Our DFT code, r²SCAN DFPT Γ-point phonons, permittivity and Born charges with their ground state (28 atoms, 24 k-points, further k-points of its own for the field's response): 3.0 min on 16 vCPUs (AMD EPYC).", "pydefect, finite-size charge corrections, 30 runs: 2 to 6 s each on 4 vCPUs, summing to 86 s.", "Its runs, timed or not, include those on the perfect crystal, and any on an element, but not those behind its hull of competing phases."]}}